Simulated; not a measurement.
{"formula": "BaPdPtSn", "space_group": "R3m", "property": "Mössbauer parameters", "of": {"nucleus": "119Sn"}, "method": {"name": "r²SCAN", "program": "dft", "known_error": "In our tests its isomer shifts missed 27 measured ones by 0.12 mm/s on average, and its splittings were typically a quarter off, and too large for tin(II)."}, "notes": ["The parameters are for atoms at rest. Velocities are for the γ ray of 23.87 keV. The splitting has the sign of eQVzz, for the excited level's tabulated quadrupole moment Q of −132 mb (Stone, IAEA, INDC(NDS)-0833, 2021).", "The isomer shift is against CaSnO₃ or SnO₂, from the density at the nucleus by a straight line that is fitted to the measured shifts of 27 sites. How well it ranks similar crystals hasn't been tested.", "Spin–orbit coupling is left out, which can move the gradients at and beside Pt and Sn. In our tests it moved some heavy elements' by next to nothing, and Bi's in Bi₂Se₃ by over half."], "structure": {"cell": {"a": 4.616, "c": 16.836}, "sites": [["Ba", "3a", 0, 0, 0], ["Pd", "3a", 0, 0, 0.1951], ["Pt", "3a", 0, 0, 0.803], ["Sn", "3a", 0, 0, 0.4968]], "relaxed_in": "r²SCAN", "starting_structure": "a calculated one from the Alexandria database"}, "values": {"sites": {"Sn": {"isomer_shift_mm_per_s": 1.57, "quadrupole_splitting_mm_per_s": -1.21, "Vzz_1e21_V_per_m2": 14.6, "asymmetry": 0, "Vzz_axis": "along c"}}}, "ground_state": {"method": "r²SCAN", "program": "dft", "energy_above_hull_meV_per_atom": 30, "magnetic_order": "none"}, "notes_on_the_results": {"notes": ["By Löwdin's projections, Sn's valence shell holds 1.35 s and 2.88 p electrons, of which the p orbital along the axis of Vzz holds 0.92 electrons, and the two across it 0.98 each on average. These counts move charge from anions to cations, so they compare only between sites with like neighbours, and to about 0.03 electron. In our tests an imbalance of under 0.2 electron followed the gradient poorly. In a few test crystals an s electron was worth about +3.6 mm/s of shift, and a p electron −0.4."]}, "run_times": {"this_property": ["r²SCAN single point with electric field gradients, 2 runs (4 atoms): 22 s (5,324 k-points) and 35 s (12,348 k-points) on 16 vCPUs (AMD EPYC).", "r²SCAN single point (4 atoms, 2,646 k-points): 48 s on 4 vCPUs (AMD EPYC).", "Together these used 18 vCPU-minutes."]}}